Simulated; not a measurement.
{"formula": "Pd5PtAg4", "space_group": "P4/mmm", "property": "plasma frequency and Fermi velocity", "method": {"name": "r²SCAN", "program": "The DFT code and BoltzTraP2 26.3.1", "known_error": "In our tests on 28 metals, its plasma frequencies missed the measured ones by 13% in the median and were mostly too high, most of all in the magnets Fe and FeSn, at 1.7 and 2.6 times the measured."}, "notes": ["BoltzTraP2 interpolated the bands from 900 irreducible k-points. The sums over the Fermi surface are at 300 K, without spin–orbit coupling. The plasma frequency is Drude's, unscreened. All electrons are taken to have one mean free path λ, which isn't calculated. Correlations that make electrons heavier are left out.", "These are the figures of the magnetic order that is given, and can change much with that order.", "The remaining notes are on the crystal's structure and ground state.", "The magnetic orders were compared without spin–orbit coupling, which is strong on Pt, and can change which is lowest."], "caution": "The crystal's structure or ground state is in some doubt; see the notes after the results.", "structure": {"cell": {"a": 2.806, "c": 20.079}, "sites": [["Pd", "1a", 0, 0, 0], ["Pd", "2g", 0, 0, 0.2017], ["Pd", "2g", 0, 0, 0.4041], ["Pt", "1d", 0.5, 0.5, 0.5], ["Ag", "2h", 0.5, 0.5, 0.1009], ["Ag", "2h", 0.5, 0.5, 0.3024]], "relaxed_in": "r²SCAN", "starting_structure": "a calculated one from the Alexandria database"}, "values": {"plasma_frequency_eV": 5.9, "rms_fermi_velocity_1e5_m_per_s": 6.24, "resistivity_times_mean_free_path_1e-16_ohm_m2": 10.3, "lowest_plasma_frequency_eV": 4.88, "highest_plasma_frequency_eV": 6.35, "resistivity_times_mean_free_path_along_best_axis_1e-16_ohm_m2": 8.6, "resistivity_times_mean_free_path_along_worst_axis_1e-16_ohm_m2": 17.3, "spin_polarisation_of_current_percent": 24}, "ground_state": {"method": "r²SCAN", "program": "dft", "energy_above_hull_meV_per_atom": 22, "magnetic_order": "ferromagnetic", "kind_of_order_is_decided_in_this_method": false}, "notes_on_the_results": {"notes": ["The plasma frequency is 6.35 eV in the ab plane and 4.88 along c, with a root mean square of 5.90.", "The resistivity times λ is 8.60 × 10⁻¹⁶ Ω m² in the ab plane and 17.3 along c, with a harmonic mean of 10.3.", "The mean plasma frequency is 4.64 eV for the majority spin and 3.64 eV for the minority spin, which add in squares. In these sums the two spins have 0.18 and 0.36 states per eV and atom, with root-mean-square velocities of 8.59 and 4.70 × 10⁵ m/s. With one relaxation time, the current's spin polarisation is 24%, in favour of the majority spin.", "The remaining notes are on the crystal's structure and ground state.", "The magnetic order is undecided, since the lowest states are too close to rank with confidence. DFT often gives a metal weak moments that the real one lacks, so this one's may not be real.", "Spin–orbit coupling takes the ground state's largest spin moment from 0.37 to 0.21 μB."]}, "run_times": {"this_property": ["r²SCAN single point with band energies, 9 runs (10 atoms, 676 k-points, spin-polarised): from 27 s (bands at 77 k-points) to 58 s (bands at 338 k-points) on 16 vCPUs (AMD EPYC), summing to 5.6 min.", "BoltzTraP2, band interpolation and Boltzmann transport, 4 runs (10 atoms, 33 bands): from 35 s (77 irreducible k-points) to 42 s (900 irreducible k-points) on 4 vCPUs (AMD EPYC), summing to 2.5 min.", "Together these used 1.7 vCPU-hours."]}}